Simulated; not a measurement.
{"formula": "Sc2Pd7Au3", "space_group": "Fmmm", "property": "optical response and colour of a metal", "method": {"name": "r²SCAN", "program": "our DFT code", "known_error": "In our tests on 21 metals, its reflectance near 633 nm missed the measured one by 4 percentage points in the median, but by 19 to 28 in copper, TiN and AuAl₂, and in an earlier test by 38 in VN."}, "notes": ["The spectrum is that of independent particles, without local fields or spin–orbit coupling. The free electrons' damping isn't calculated, but taken as 0.1 eV. The transitions between bands are smeared by 0.1 eV, and their lifetimes, which would smooth peaks and dips, are left out.", "A reflectance is a flat surface's at normal incidence, and the colour is that of its mirror reflection in daylight. They and ε are means over polarisations. The film is free-standing and has that mean ε, and the sunlight is AM1.5G. The sphere is far smaller than the wavelength, and a value for a range is a mean over photon energy.", "r²SCAN puts the filled d bands of Au too high, so any transitions from them begin too low, in a true metal by some tenths of an eV.", "The lowest plasmon is taken as the first energy at which ε₁ rises through zero with an ε₂ under 2, or under 5 if that zero is sharp. The strongest peak of energy loss can lie far higher. Over 8 eV ε₁ often grazes zero, so the plasmon can be many eV wide, and another zero could have counted. Its energy hasn't been tested against measurement."], "structure": {"cell": {"a": 5.764, "b": 7.777, "c": 17.283}, "sites": [["Sc", "8i", 0, 0, 0.1638], ["Pd", "4a", 0, 0, 0], ["Pd", "8f", 0.25, 0.25, 0.25], ["Pd", "16j", 0.25, 0.25, 0.0838], ["Au", "4b", 0, 0, 0.5], ["Au", "8i", 0, 0, 0.3336]], "relaxed_in": "r²SCAN", "starting_structure": "a calculated one from the Alexandria database"}, "values": {"unscreened_plasma_energy_of_free_electrons_eV": 3.8, "least_unscreened_plasma_energy_over_polarisations_eV": 2.73, "polarisation_of_plasmon_and_onset": "along b", "lowest_plasmon_eV": 8.96, "interband_onset_eV": null, "reflectance_percent": {"450 nm": 54, "550 nm": 53, "633 nm": 56, "650 nm": 57}, "permittivity_at_633_nm": {"ε1": -0.02, "ε2": 22}, "interband_ε2": {"0.5 eV": 66, "0.75 eV": 34, "1 eV": 34, "1.25 eV": 26, "1.5 eV": 25, "2 eV": 22, "3 eV": 16, "5 eV": 6.4}, "plasmonic_quality_−ε1/ε2_at_633_nm": 0.0, "colour_CIELAB": {"L*": 79, "a*": 1, "b*": 0, "C*": 1}, "sunlight_absorbed_by_an_opaque_piece_percent": 41, "daylight_through_a_10_nm_film_percent": 21, "width_of_hyperbolic_range_eV": 0.0, "absorption_of_a_small_sphere_in_water_um2_per_um3": {"400 to 700 nm": 13, "700 to 1350 nm": 4.7}, "mean_interband_ε2_from_800_to_2500_nm": 34}, "ground_state": {"method": "r²SCAN", "program": "our DFT code", "energy_above_hull_meV_per_atom": 49, "magnetic_order": "none"}, "repeats": [{"of": "a metal's optical spectrum", "report": ["Where the record gives no value, any figure that this repeat has for it isn't a value either.", "Optical spectrum by independent particles, in VASP with r²SCAN, on the structure that r²SCAN relaxed in our DFT code, without local fields or spin–orbit coupling. It takes from our DFT code what the highest bands add to ε₁. The free electrons' damping isn't calculated, but taken as 0.1 eV. VASP smears the transitions by 0.25 eV, against 0.1 in our DFT code, so more of the lowest ones' absorption can show at 0.5 eV.", "The free electrons' plasma energy is 3.50 eV (4.1 along a, 3.7 along b and 2.5 along c). The plasmon is given for light polarised along a, where the crystal conducts best. That polarisation's ε₁ first rises through zero at 1.34 eV, but with an ε₂ of 28 that is too damped to count as a plasmon. That polarisation has no plasmon up to 24 eV.", "The transitions between bands give a mean ε₂ of 74 at 0.5 eV, 34 at 1 eV, 22 at 2 eV, 17 at 3 eV and 6.3 at 5 eV. For light polarised along a, their ε₂ is already over 1 at 0.3 eV, the lowest energy that is looked at, so no onset is given.", "At 633 nm (1.96 eV) the mean ε is 1.0 + 23i, which carries no surface plasmon at this wavelength, so that the quality −ε₁/ε₂ counts as 0, and a flat surface reflects 56%, as a mean over polarisations. By axis, ε is −2.8 + 24i along a, −1.8 + 17i along b and 7.6 + 27i along c. By axis it reflects 59% along a, 53% along b and 55% along c, a contrast of 6 points.", "It reflects 54% at 450 nm, 54% at 550 nm and 56% at 650 nm. In daylight that is a lightness L* of 79, with a* = 1 (red is positive and green negative) and b* = 0 (yellow is positive and blue negative), for a chroma of 1.", "An opaque piece absorbs 41% of sunlight (AM1.5G), and a free film 10 nm thick, with its ε averaged over directions, would pass 21% of daylight.", "A sphere of it in water, far smaller than the wavelength, has a cross-section for absorption, in μm² for each μm³, of 13 from 400 to 700 nm and 4.8 from 700 to 1350 nm, as means over photon energy. It has no strong, clear peak between 0.5 and 5 eV, but rises to 83 by 5 eV. The sphere's plasmon needs ε₁ near −3.5 and a small ε₂.", "From 800 to 2500 nm the transitions between bands give a mean ε₂ of 37. Within that range their ε₂ is 74 at 0.5 eV, 43 at 0.75 eV, 34 at 1 eV, 27 at 1.25 eV and 25 at 1.5 eV.", "From 0.80 eV to 2.76 eV, ε₁ is negative for one polarisation and positive for another, and that is the widest of several such stretches. But to count as hyperbolic it has to be larger in size than ε₂ in both, and no such range is 0.05 eV wide. Within that stretch it comes nearest at 1.18 eV, where ε is −1.5 + 31i along a, −14 + 33i along b and 11 + 24i along c.", "These values are from the mean of the spectra on several k-meshes, whose plasma energies are 3.3, 3.5 and 3.7 eV."]}], "notes_on_the_results": {"notes": ["The free electrons' plasma energy is 3.80 eV (4.1 along a, 4.3 along b and 2.7 along c). The plasmon is given for light polarised along b, where the crystal conducts best. That polarisation's ε₁ first rises through zero at 2.03 eV, but with an ε₂ of 15 that is too damped to count as a plasmon. The lowest zero that is sharp, or has little loss, is the plasmon at 8.96 eV.", "For light polarised along b, the ε₂ of the transitions between bands is already over 1 at 0.3 eV, the lowest energy that is looked at, so no onset is given. A clear window, in which it stays under 1 just above the plasmon, is looked for only where the plasmon lies under 5 eV.", "At 633 nm, by axis, ε is −5.2 + 24i along a, −2.0 + 15i along b and 7.1 + 28i along c. Depending on the polarisation, it reflects 61% along a, 52% along b and 56% along c, a contrast of 9 points.", "The absorption of a small sphere of it in water has no strong, clear peak between 0.5 and 5 eV, but rises to 82 μm² per μm³ by 5 eV. The sphere's plasmon needs ε₁ near −3.5 and a small ε₂.", "From 0.81 eV to 2.49 eV, ε₁ is negative for one polarisation and positive for another, and that is the widest of several such stretches. But to count as hyperbolic it has to be larger in size than ε₂ in both, and no such range is 0.05 eV wide. Within that stretch it comes nearest at 1.20 eV, where ε is −3.4 + 31i along a, −15 + 32i along b and 13 + 23i along c."]}, "run_times": {"this_property": ["Our DFT code, r²SCAN single point with independent-particle optics (12 atoms, 320 k-points, 80-point k-mesh for the optics, 209 bands, k·p interpolation between the k-points): 1.7 min on 4 vCPUs (AMD EPYC)."]}}